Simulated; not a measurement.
{"formula": "AgI3O8", "space_group": "Pnc2", "property": "band gap", "method": {"name": "HSE06, without phonons or spin–orbit coupling, but for the values that name the coupling", "program": "dft", "known_error": "In our tests on 80 compounds of Cu or Ag, HSE06 missed the measured gap by 0.35 eV on average, and was usually too narrow."}, "notes": ["The change that spin–orbit coupling makes to the gap is from HSE06 made self-consistent with it.", "HSE06's band edges weren't searched for again with the coupling, so its gap with that may really be narrower.", "Coordinates of k are in the reciprocal axes of the conventional cell."], "caution": "The crystal's structure or ground state is in some doubt; see the notes after the results.", "structure": {"cell": {"a": 8.19, "b": 8.168, "c": 11.74}, "sites": [["Ag", "2a", 0, 0, 0], ["Ag", "2b", 0.5, 0, 0.028], ["I", "2a", 0, 0, 0.5731], ["I", "2b", 0.5, 0, 0.4507], ["I", "4c", 0.2542, 0.2192, 0.8221], ["I", "4c", 0.2717, 0.7445, 0.705], ["O", "4c", 0.0526, 0.1655, 0.67], ["O", "4c", 0.079, 0.2454, 0.4124], ["O", "4c", 0.2348, 0.5689, 0.6152], ["O", "4c", 0.2336, 0.5903, 0.0877], ["O", "4c", 0.2755, 0.0031, 0.8461], ["O", "4c", 0.3331, 0.5445, 0.8531], ["O", "4c", 0.4188, 0.2387, 0.4379], ["O", "4c", 0.4876, 0.7382, 0.1822]], "relaxed_in": "r²SCAN", "starting_structure": "a measured one from the Crystallography Open Database"}, "values": {"band_gap_eV": 3.73, "gap_type": "indirect", "valence_top_at": "zone-boundary point k = (0.5, 0, 0)", "conduction_bottom_at": "Γ", "least_direct_gap_eV": 3.76, "least_direct_gap_at": "Γ", "band_gap_with_spin_orbit_eV": 3.5, "least_direct_gap_with_spin_orbit_eV": 3.56}, "ground_state": {"method": "r²SCAN", "program": "dft", "energy_above_hull_meV_per_atom": 0, "band_gap_eV": 2.62, "band_gap_with_spin_orbit_eV": 2.4, "magnetic_order": "none"}, "notes_on_the_results": {"notes": ["The remaining notes are on the crystal's structure and ground state.", "The ground state's band edges weren't searched for again with spin–orbit coupling, so its gap with that may be too wide."]}, "run_times": {"this_property": ["HSE06 single point with band energies (48 atoms, 18 k-points, bands at 7 k-points): 2.1 min on 32 vCPUs (Intel Xeon).", "HSE06 single point with band energies (48 atoms, 4 k-points, bands at 2 k-points): 54 s on 16 vCPUs (Intel Xeon).", "HSE06+SOC single point with band energies (48 atoms, 4 k-points, bands at 2 k-points): 5.6 min on 32 vCPUs (Intel Xeon).", "Together these used 4.4 vCPU-hours."]}}